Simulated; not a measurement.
{"formula": "LaErO3", "space_group": "Pnma", "property": "electric field gradients and quadrupole couplings", "method": {"name": "r²SCAN", "program": "our DFT code", "known_error": "In our tests on 74 crystals, 83 quadrupole couplings of various elements lay typically 10% from the measured ones, and within 25% four times in five, though small ones can be far off."}, "notes": ["The gradients are for atoms at rest. Vzz is the tensor's principal value of largest size. A coupling is the size of eQVzz/h, for the isotope's tabulated quadrupole moment Q (Stone, IAEA, INDC(NDS)-0833, 2021). A site's number counts its element's sites in the structure's order.", "Any hyperfine field from the 4f moments of Er is left out.", "The remaining notes are on the crystal's structure and ground state.", "Er is calculated as trivalent, with its 4f electrons held in the core, so their moment and levels are left out. Its PAW file is pslibrary's, regenerated with an added f projector that was set by agreement with VASP.", "The gap in r²SCAN is usually too narrow, but the 4f levels that are left out, above all Pr's and Tb's, can really lie inside a wide gap, and make the real one narrower still."], "caution": "The crystal's structure or ground state is in some doubt; see the notes after the results.", "values": {"sites": {"La": {"Vzz_1e21_V_per_m2": -15.5, "asymmetry": 0.49, "Vzz_axis": "at 66° to its shortest bond (to O)", "isotope": "139La", "quadrupole_coupling_size_MHz": 77.0, "highest_NQR_line_MHz": 16.1}, "Er": {"Vzz_1e21_V_per_m2": null}, "O1": {"Vzz_1e21_V_per_m2": 0.9, "asymmetry": 0.69, "isotope": "17O", "quadrupole_coupling_size_MHz": 0.554, "highest_NQR_line_MHz": 0.154}, "O2": {"Vzz_1e21_V_per_m2": 2.68, "asymmetry": 0.33, "isotope": "17O", "quadrupole_coupling_size_MHz": 1.66, "highest_NQR_line_MHz": 0.488}}}, "structure": {"cell": {"a": 6.045, "b": 8.436, "c": 5.848}, "sites": [["La", "4c", 0.0491, 0.25, 0.4851], ["Er", "4a", 0, 0, 0], ["O", "4c", 0.4458, 0.25, 0.6242], ["O", "8d", 0.195, 0.566, 0.6932]], "relaxed_in": "r²SCAN", "starting_structure": "a measured one from the Crystallography Open Database"}, "ground_state": {"method": "r²SCAN", "program": "our DFT code", "energy_above_hull_meV_per_atom": 4, "magnetic_order_without_4f_moments": "none"}, "notes_on_the_results": {"notes": ["In 10²¹ V/m², Vzz comes out as +6.88 (asymmetry 0.62) at Er. That isn't given as a value, since the 4f electrons are frozen as a round shell, which leaves out their own gradient.", "The remaining notes are on the crystal's structure and ground state.", "Learned potentials relaxed some other structures of this formula and put them higher, and DFT didn't calculate them, so one may still be lower."]}, "run_times": {"this_property": ["Our DFT code, r²SCAN single point with electric field gradients (20 atoms, 144 k-points): 28 s on 4 vCPUs (AMD EPYC)."]}}